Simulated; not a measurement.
{"formula": "Rb2Te3", "space_group": "Pnma", "property": "electric field gradients and quadrupole couplings", "method": {"name": "r²SCAN+rVV10", "program": "dft", "known_error": "In our tests on 74 crystals, 83 quadrupole couplings of various elements lay typically 10% from the measured ones, and within 25% four times in five, though small ones can be far off."}, "notes": ["The gradients are for atoms at rest. Vzz is the tensor's principal value of largest size. A coupling is the size of eQVzz/h, for the isotope's tabulated quadrupole moment Q (Stone, IAEA, INDC(NDS)-0833, 2021). A site's number counts its element's sites in the structure's order.", "Spin–orbit coupling is left out, which can move the gradients at and beside Te. In our tests it moved some heavy elements' by next to nothing, and Bi's in Bi₂Se₃ by over half.", "The remaining notes are on the crystal's structure and ground state.", "Without spin–orbit coupling, a narrow gap in r²SCAN+rVV10 of a compound of Sb, Te, Hg or Tl can be too wide as well as too narrow."], "structure": {"cell": {"a": 16.203, "b": 10.618, "c": 4.646}, "sites": [["Rb", "8d", 0.1234, 0.0314, 0.2188], ["Te", "4c", 0.0139, 0.25, 0.7024], ["Te", "4c", 0.2413, 0.25, 0.7822], ["Te", "4c", 0.376, 0.25, 0.1744]], "relaxed_in": "r²SCAN+rVV10", "starting_structure": "a measured one from the Crystallography Open Database"}, "values": {"sites": {"Rb": {"Vzz_1e21_V_per_m2": 2.51, "asymmetry": 0.78, "Vzz_axis": "at 85° to its shortest bond (to Te)", "isotope": "87Rb", "quadrupole_coupling_size_MHz": 8.1, "highest_NQR_line_MHz": 4.44}, "Te1": {"Vzz_1e21_V_per_m2": 68.9, "asymmetry": 0.29}, "Te2": {"Vzz_1e21_V_per_m2": 71.7, "asymmetry": 0.3}, "Te3": {"Vzz_1e21_V_per_m2": -88.4, "asymmetry": 0.24}}}, "ground_state": {"method": "r²SCAN+rVV10", "program": "dft", "energy_above_hull_meV_per_atom": 0, "magnetic_order": "none"}, "run_times": {"this_property": ["r²SCAN+rVV10 single point with electric field gradients (20 atoms, 48 k-points): 15 s on 16 vCPUs (AMD EPYC)."]}}